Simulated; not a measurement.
{"formula": "V2W2Mo3", "space_group": "C2/m", "property": "plasma frequency and Fermi velocity", "method": {"name": "r²SCAN", "program": "The DFT code and BoltzTraP2 26.3.1", "known_error": "In our tests on 28 metals, its plasma frequencies missed the measured ones by 13% in the median and were mostly too high, most of all in the magnets Fe and FeSn, at 1.7 and 2.6 times the measured."}, "notes": ["BoltzTraP2 interpolated the bands from 4075 irreducible k-points. The sums over the Fermi surface are at 300 K, without spin–orbit coupling. The plasma frequency is Drude's, unscreened. All electrons are taken to have one mean free path λ, which isn't calculated. Correlations that make electrons heavier are left out."], "values": {"plasma_frequency_eV": 6.55, "rms_fermi_velocity_1e5_m_per_s": 7.14, "resistivity_times_mean_free_path_1e-16_ohm_m2": 8.8, "lowest_plasma_frequency_eV": 6.2, "highest_plasma_frequency_eV": 6.97, "resistivity_times_mean_free_path_along_best_axis_1e-16_ohm_m2": 7.99, "resistivity_times_mean_free_path_along_worst_axis_1e-16_ohm_m2": 9.69}, "structure": {"cell": {"a": 9.847, "b": 3.107, "c": 6.919, "beta": 97.68}, "sites": [["V", "4i", 0.1433, 0, 0.4288], ["W", "4i", 0.4284, 0, 0.2915], ["Mo", "2a", 0, 0, 0], ["Mo", "4i", 0.286, 0, 0.8531]], "relaxed_in": "r²SCAN", "starting_structure": "a calculated one from the Alexandria database"}, "ground_state": {"method": "r²SCAN", "program": "dft", "energy_above_hull_meV_per_atom": 26, "magnetic_order": "none"}, "notes_on_the_results": {"notes": ["The plasma frequency is 6.97 eV along b, 6.45 normal to the ab plane and 6.20 along a, with a root mean square of 6.55. On their own k-mesh, these sums have 0.48 states per eV and atom at the Fermi level.", "The resistivity times λ is 7.99 × 10⁻¹⁶ Ω m² along b, 8.87 at 25° from the normal to the ab plane and 9.69 at 8° from [10−1], with a harmonic mean of 8.80.", "The remaining notes are on the crystal's structure and ground state.", "Another structure of this formula, one from Alexandria in space group C2/m too but with its atoms arranged differently, lies 13 meV per atom below the crystal."]}, "run_times": {"this_property": ["r²SCAN single point with band energies, 9 runs (7 atoms, 480 k-points): from 7 s (bands at 208 k-points) to 23 s (bands at 320 k-points) on 16 vCPUs, summing to 2.2 min.", "BoltzTraP2, band interpolation and Boltzmann transport, 3 runs (7 atoms, 8 bands): from 8 s (208 irreducible k-points) to 19 s (1,527 irreducible k-points) on 4 vCPUs (AMD EPYC), summing to 41 s.", "BoltzTraP2, band interpolation and Boltzmann transport (7 atoms, 8 bands, 4,075 irreducible k-points): 64 s on 32 vCPUs (AMD EPYC).", "Together these used 73 vCPU-minutes."]}}